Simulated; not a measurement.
{"compound": "Os(C16H36Si4)(CO)3", "formula": "C19H36O3OsSi4", "g_per_mol": 615.1, "ligands_with_charges_guessed_from_their_bond_lengths": {"C16H36Si4": "C[Si](C)(C)C1=C([Si](C)(C)C)C([Si](C)(C)C)=C1[Si](C)(C)C, bound by 4 C in the start", "CO": "[C-]#[O+], bound by 1 C in the start"}, "crystal": "This packing is hypothetical. The start is the measured structure of Ru(C16H36Si4)(CO)3 (Takanashi et al., 2009, doi:10.1021/om801128h; COD 4083447), with its Ru replaced by Os. A real crystal of the compound, if there is one, may pack or join in another way, which would probably make it less volatile. As it's used here, it's in P2_1/c and is made of molecules, with 4 C19H36O3OsSi4 in a primitive cell.", "method": "Plane-wave PAW DFT in VASP 6.6.1, at 520 eV, without spin–orbit coupling. rev-vdW-DF2 relaxed the crystal, with its cell and in its starting symmetry unless a mode at Γ proved clearly unstable, and the free molecule. r²SCAN-D4, r²SCAN+rVV10 and, in all but the dearest crystals, PBE0-D4 are single points on those structures. The compound is taken to stay this crystal and to evaporate whole: melting, other crystal forms, the loss of a ligand and decomposition weren't calculated, so a value doesn't show that it can be sublimed. Each molecule is in a cube that keeps it over 9 Å from its images, with a dipole correction. The crystal's k-mesh is 2×1×1 for its energies, in a primitive cell of 9.5×16.1×17.0 Å, and repeats over at least 10.5 Å for its relaxation. PBE0's exact exchange is cut off at 7 Å in both phases. No larger or smaller molecule was tried in the vapour. Its vibrations weren't calculated, so it has no vapour pressure, and the crystal's stability is untested.", "known_errors": ["In a check against measurements, rev-vdW-DF2 met our marks for enthalpies and temperatures, but missed our mark for changes between like compounds. They're mostly halides, carbonyls, cyclopentadienyls and β-diketonates, with no amide or alkoxide. Some vibrations, single points and gases' shapes were redone after its first scores.", "On 69 measured crystals the enthalpy's mean error was 13% in rev-vdW-DF2, 13% in r²SCAN-D4, 19% in r²SCAN+rVV10 and 11% in PBE0-D4, with biases of +8%, +3%, +17% and +3%. Part of that is the measurements', as two of one compound differ by 13% on average, in the 39 that have several. In rev-vdW-DF2 the change between 92 like pairs was off by 14 kJ/mol (81% of its mean size), with the right sign in 40 of the 53 changes of 10 kJ/mol or more.", "On 29, the kelvins at which a measured pressure is reached were off by 8%, 12%, 8% and 12%, in that order of methods, and the pressures by a mean 1.0, 1.6, 1.0 and 1.7 powers of ten. For the 16 metal-organics, hypothetical packings included, log10 of the calculated pressure over the measured one averaged +1.2, +1.9, +0.1 and +2.4, and 9 M(acac)3's entropies of sublimation were 12 to 20% too high, which r²SCAN+rVV10's high enthalpies offset.", "Hypothetical packings were off by 24% in 25 enthalpies and 15% in 6 temperatures, in rev-vdW-DF2. The worst temperature, ZrBr4's, was off by -44%.", "A second DFT program, our DFT code, repeated 44 early crystals' static energies on the same structures. It differed by a mean 1.5% in r²SCAN+rVV10, but was always lower in rev-vdW-DF2: by 4 to 7% for compounds with carbon, and by up to 18% for halides.", "In small crystals, 680 eV (six tested) or finer grids (five) moved the static energies by 0.6% at most. Another 3 Å on the least vacuum and the mesh's least repeat (eleven) moved them by up to 0.3%, or 2% in SbI3. A larger cell for the vibrations moved six crystals' entropies by up to 1.6%, and their lowest optical modes by up to 7%, but in 39 whose first cell had forces of over 0.04 eV/Å it moved the entropy by up to 6%, and in 17 of those a low mode by 10 to 58%. ", "For a random 30 early molecules of over 35 atoms, a longer search of the gas's shapes, from another seed, gained at most 0.6 kJ/mol (0.3% of the static energy). "], "spin": {"net_unpaired_electrons": "0", "about": "No other spin of the crystal's own molecule was calculated."}, "sublimation": [{"change": "Os(C16H36Si4)(CO)3, crystal → Os(C16H36Si4)(CO)3, gas", "static_energy_kJ_per_mol": {"rev-vdW-DF2": 132.7, "r²SCAN-D4": 117.1, "r²SCAN+rVV10": 136.1, "PBE0-D4": 113.0, "range": "23.1 kJ/mol, 19% of their mean size"}, "enthalpy_at_298_K_kJ_per_mol_guessed_as_2RT_less": {"rev-vdW-DF2": 127.8, "r²SCAN-D4": 112.1, "r²SCAN+rVV10": 131.2, "PBE0-D4": 108.1, "range": "23.1 kJ/mol, 19% of their mean size"}}], "parts_of_the_first_static_energy_kJ_per_mol": {"parting_the_rigid_molecules_in_rev-vdW-DF2": 138.7, "their_relaxing_in_the_gas_in_rev-vdW-DF2": -6.0, "the_D4_term_of_r²SCAN-D4": 85.9, "the_D4_term_of_PBE0-D4": 136.7}, "in_rev-vdW-DF2": {"mean_bonds_Å": {"relaxed_crystal": {"Os–C": 2.089}, "gas": {"Os–C": 2.089}}, "crystal": {"density_g_per_cm3": 1.583, "short_contacts_between_molecules_Å": {"C···H": 2.82, "O···H": 2.58, "H···H": 2.33, "Os···C": 4.4}, "space_group": "P2_1/c", "hall_symbol": "-P 2ybc", "cell_Å_and_degrees": [9.456, 16.06, 18.962, 90.0, 116.32, 90.0], "fractional_sites": "Os 0.7186 0.5242 0.2552; Si 0.1048 0.6103 0.4024; Si 0.6882 0.7281 0.3441; Si 0.9782 0.5754 0.1626; Si 0.5673 0.6963 0.1097; O 0.4137 0.4754 0.1101; O 0.5811 0.4747 0.3692; O 0.9107 0.3646 0.2709; C 0.5305 0.4918 0.1656; C 0.6349 0.4938 0.3267; C 0.8346 0.4236 0.2653; C 0.2130 0.5089 0.4165; C 0.0734 0.6248 0.4931; C 0.2289 0.6989 0.3953; C 0.8340 0.8167 0.3804; C 0.4876 0.7733 0.2817; C 0.6708 0.6717 0.4268; C 0.9960 0.6737 0.1129; C 0.1829 0.5344 0.2240; C 0.8697 0.4914 0.0890; C 0.3627 0.6882 0.1032; C 0.6326 0.8079 0.1149; C 0.5567 0.6413 0.0200; C 0.9143 0.6144 0.3095; C 0.7612 0.6586 0.2869; C 0.8734 0.6043 0.2239; C 0.7220 0.6481 0.2029; H 0.3136 0.5086 0.4757; H 0.2604 0.4981 0.3739; H 0.1367 0.4556 0.4133; H 0.0154 0.6835 0.4950; H 0.1908 0.6241 0.5442; H 0.0054 0.5729 0.5010; H 0.1754 0.7597 0.3961; H 0.2416 0.6958 0.3403; H 0.3480 0.6971 0.4448; H 0.7970 0.8638 0.4112; H 0.8413 0.8476 0.3302; H 0.9537 0.7958 0.4209; H 0.3963 0.7250 0.2560; H 0.4832 0.8138 0.2339; H 0.4557 0.8116 0.3209; H 0.7670 0.6277 0.4585; H 0.5590 0.6367 0.4041; H 0.6687 0.7173 0.4697; H 0.8822 0.7054 0.0800; H 0.0453 0.6599 0.0713; H 0.0755 0.7184 0.1567; H 0.2597 0.5785 0.2694; H 0.2371 0.5219 0.1841; H 0.1817 0.4752 0.2530; H 0.8812 0.4315 0.1195; H 0.9221 0.4835 0.0476; H 0.7434 0.5044 0.0541; H 0.3139 0.7491 0.1074; H 0.3594 0.6480 0.1495; H 0.2831 0.6603 0.0461; H 0.7526 0.8118 0.1193; H 0.6352 0.8385 0.1675; H 0.5536 0.8447 0.0634; H 0.6668 0.6397 0.0139; H 0.5168 0.5766 0.0188; H 0.4664 0.6723 0.9673"}, "gas": {"Os(C16H36Si4)(CO)3": {"search": "The learned potential OrbMol-v2 relaxed 40 shaken starts, with any groups turned, and no other isomer tried. DFT relaxed the shape that it has in the crystal's start, and the potential's lowest. They ended within 0.3 kJ/mol. One ring was then turned halfway to its next atom and it was relaxed again, which gained under 0.3 kJ/mol, if anything.", "ligand_atoms_at_bonding_distance": "Os has 7 C", "dipole_D": 3.63, "structure_Å": "Os 0.550 -0.940 -0.253; Si 0.881 2.549 -1.687; Si 1.443 1.648 2.248; Si -2.537 0.290 -1.782; Si -2.078 -0.434 2.296; O -0.919 -3.619 0.094; O 3.092 -1.817 1.254; O 1.575 -1.510 -3.100; C -0.328 -2.624 -0.046; C 2.140 -1.494 0.664; C 1.212 -1.303 -2.012; C 1.364 1.887 -3.378; C 2.427 3.394 -1.027; C -0.464 3.866 -1.815; C 0.850 3.413 2.549; C 1.346 0.718 3.878; C 3.246 1.587 1.694; C -3.899 1.479 -1.245; C -2.021 0.724 -3.539; C -3.174 -1.476 -1.876; C -1.213 -1.722 3.360; C -2.562 1.087 3.299; C -3.658 -1.244 1.676; C 0.172 1.236 -0.528; C 0.300 0.945 0.918; C -1.116 0.467 -0.564; C -0.971 0.189 0.900; H 1.596 2.738 -4.040; H 0.592 1.282 -3.869; H 2.273 1.272 -3.299; H 2.326 3.795 -0.009; H 2.637 4.246 -1.697; H 3.307 2.736 -1.052; H -0.688 4.282 -0.818; H -1.405 3.473 -2.228; H -0.134 4.698 -2.459; H 0.857 4.021 1.632; H 1.489 3.917 3.293; H -0.181 3.413 2.937; H 1.701 -0.319 3.777; H 0.345 0.705 4.331; H 2.023 1.225 4.588; H 3.353 1.336 0.631; H 3.781 0.814 2.268; H 3.754 2.549 1.867; H -4.772 1.410 -1.915; H -3.539 2.521 -1.270; H -4.245 1.276 -0.220; H -1.668 1.757 -3.664; H -2.903 0.595 -4.188; H -1.241 0.041 -3.911; H -2.410 -2.127 -2.331; H -4.067 -1.505 -2.524; H -3.451 -1.908 -0.908; H -0.185 -1.452 3.630; H -1.180 -2.686 2.828; H -1.779 -1.876 4.294; H -3.082 1.819 2.660; H -1.691 1.593 3.741; H -3.244 0.813 4.120; H -4.243 -0.617 0.989; H -3.457 -2.209 1.188; H -4.292 -1.451 2.556"}}}, "run_times": ["r²SCAN single point on a molecule, to choose its spin, in VASP (63 atoms): 83 s on 16 vCPUs (Intel Xeon).", "rev-vdW-DF2 relaxation of a crystal and its cell in VASP (252 atoms): 7,647 s on 32 vCPUs (Intel Xeon).", "single points on a crystal, up to r²SCAN+rVV10, in VASP (252 atoms): 990 s on 32 vCPUs (Intel Xeon).", "single points on a crystal, up to PBE0, in VASP (252 atoms): 2,483 s on 32 vCPUs (Intel Xeon).", "rev-vdW-DF2 single point on a molecule in its crystal's shape, in VASP (63 atoms): 286 s on 16 vCPUs (AMD EPYC).", "a search of a molecule's shapes, with the learned potential OrbMol-v2 (63 atoms): 233 s on 8 vCPUs (Intel Xeon).", "rev-vdW-DF2 relaxation of a molecule in VASP, 3 runs (63 atoms): 2,976 to 4,502 s each on 16 vCPUs (AMD EPYC).", "single points on a molecule, up to r²SCAN+rVV10, in VASP (63 atoms): 634 s on 16 vCPUs (AMD EPYC).", "single points on a molecule, up to PBE0, in VASP (63 atoms): 550 s on 16 vCPUs (AMD EPYC)."]}